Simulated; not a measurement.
{"material": "amorphous Si₀.₈Mg₀.₂O₁.₈ on GaN", "family": "amorphous insulators on GaN and silicon carbide", "design": {"channel": "GaN", "host": "Si", "guest": "Mg", "share": 0.2, "nitrogen": 0}, "what": "one periodic stack of amorphous Si₀.₈Mg₀.₂O₁.₈ and GaN(0001), with two interfaces", "formula": "Ga120Mg9H18N120O90Si36", "method": "Quenched from the melt with the learned potential PET-MAD, and partly relaxed in r²SCAN with the channel's inner planes held. The barriers use this stack's line-up, HSE06 edges for the channel, and dielectric-dependent PBE0 edges for the vibrating glass. The channel is two mirrored halves, whose backs are capped with hydrogen and face each other across a gap.", "check_against_measurements": {"summary": "Barriers for holes were compared with 18 photoemission values from three groups, mostly of simple oxides on GaN. A change of insulator within one group's values was 0.63 eV off, against 1.03 eV for predicting no change, but among the metal oxides alone it was hardly better than predicting no change. Barriers for electrons failed the same check (1.6 eV off, no better than no change), and oxynitrides, the interface's own dipole and the other properties are unchecked.", "properties": {"barrier for holes": {"bar": "missed, with an error in a change of 0.63 eV, where 0.5 was allowed and predicting no change gives 1.03", "least_change_taken_as_resolved": "0.65 eV"}}, "failed": {"barrier for electrons": "an error in a change of 1.63 eV, against a bar of 0.50 and 1.60 for predicting no change"}}, "known_limit": "Against 12 measured cases on GaN and SiC, ten of this method's conduction edges were within about 0.8 eV, as often high as low. MgO's was about 3 eV too low, and that of an oxide of Al and Ti 1.5 eV too high. So a change in the barrier for electrons between insulators was no better than predicting none.", "caveats": ["By our own rule, a cell is partly crystallised if its cations' strongest Bragg peak is over half a perfect crystal's. Glassy ones have 0.15 to 0.4 of it, and some lie between.", "The hybrid's gaps of these glasses can miss those of real films by about 2 eV either way. Silica's is 9.9 eV against a measured 8.9 (Afanas'ev and Stesmans, 2000), and MgO's barriers on GaN are 2.3 eV for holes and 0.1 for electrons, against a measured 1.2 and 2.8 (Supardan and colleagues, 2019)."], "against_photoemission": "This very pair wasn't compared. In the check's SiO₂ on GaN, the barrier for holes is within 0.1 eV of the median of 2 series of measurements (whose values span 1.2 eV). This design may miss by another amount.", "quench_ps": 13.8, "partly_crystallised": false, "strongest_bragg_peak_of_the_cations": 0.256, "barriers_ev": {"electrons": 4.59, "holes": 0.962}, "r2scan_gap_at_one_k_point_ev": 0.123, "largest_force_left_ev_angstrom": 0.071, "structure_from_learned_potential": {"lattice_angstrom": [[9.567, 5.524, 0.0], [-9.567, 5.524, 0.0], [0.0, 0.0, 48.436]], "sites_fractional": [["Ga", 0.9982, 0.4952, 0.5764], ["Ga", 0.1719, 0.8303, 0.5828], ["Ga", 0.9992, 0.0008, 0.5823], ["Ga", 0.1736, 0.3416, 0.5776], ["Ga", 0.34, 0.6652, 0.5809], ["Ga", 0.3396, 0.1656, 0.5805], ["Ga", 0.5015, 0.4958, 0.5801], ["Ga", 0.6681, 0.8311, 0.576], ["Ga", 0.5051, 0.9967, 0.58], ["Ga", 0.6661, 0.3312, 0.5747], ["Ga", 0.8411, 0.6691, 0.581], ["Ga", 0.8346, 0.1629, 0.573], ["N", 0.1681, 0.6626, 0.5676], ["N", 0.3373, 0.9979, 0.5679], ["N", 0.1707, 0.1686, 0.5687], ["N", 0.3434, 0.505, 0.565], ["N", 0.5004, 0.8325, 0.565], ["N", 0.4994, 0.3309, 0.565], ["N", 0.6707, 0.6625, 0.5672], ["N", 0.8388, 0.998, 0.5641], ["N", 0.665, 0.1617, 0.5637], ["N", 0.8356, 0.5013, 0.5652], ["N", 0.0092, 0.8387, 0.568], ["N", 0.0017, 0.3315, 0.5641], ["Ga", 0.1681, 0.6674, 0.5264], ["Ga", 0.3338, 0.9995, 0.5267], ["Ga", 0.1668, 0.1661, 0.5268], ["Ga", 0.3356, 0.5019, 0.5255], ["Ga", 0.4994, 0.8334, 0.5254], ["Ga", 0.4986, 0.3331, 0.5252], ["Ga", 0.6671, 0.6649, 0.5262], ["Ga", 0.8348, 0.9989, 0.5245], ["Ga", 0.6649, 0.1649, 0.5242], ["Ga", 0.8341, 0.5014, 0.525], ["Ga", 0.0019, 0.8347, 0.5271], ["Ga", 0.0011, 0.3338, 0.5242], ["N", 0.0, 0.5, 0.5124], ["N", 0.1667, 0.8333, 0.5124], ["N", 0.0, 0.0, 0.5124], ["N", 0.1667, 0.3333, 0.5124], ["N", 0.3333, 0.6667, 0.5124], ["N", 0.3333, 0.1667, 0.5124], ["N", 0.5, 0.5, 0.5124], ["N", 0.6667, 0.8333, 0.5124], ["N", 0.5, 0.0, 0.5124], ["N", 0.6667, 0.3333, 0.5124], ["N", 0.8333, 0.6667, 0.5124], ["N", 0.8333, 0.1667, 0.5124], ["Ga", 0.0, 0.5, 0.472], ["Ga", 0.1667, 0.8333, 0.472], ["Ga", 0.0, 0.0, 0.472], ["Ga", 0.1667, 0.3333, 0.472], ["Ga", 0.3333, 0.6667, 0.472], ["Ga", 0.3333, 0.1667, 0.472], ["Ga", 0.5, 0.5, 0.472], ["Ga", 0.6667, 0.8333, 0.472], ["Ga", 0.5, 0.0, 0.472], ["Ga", 0.6667, 0.3333, 0.472], ["Ga", 0.8333, 0.6667, 0.472], ["Ga", 0.8333, 0.1667, 0.472], ["N", 0.1667, 0.6667, 0.4588], ["N", 0.3333, 1.0, 0.4588], ["N", 0.1667, 0.1667, 0.4588], ["N", 0.3333, 0.5, 0.4588], ["N", 0.5, 0.8333, 0.4588], ["N", 0.5, 0.3333, 0.4588], ["N", 0.6667, 0.6667, 0.4588], ["N", 0.8333, 1.0, 0.4588], ["N", 0.6667, 0.1667, 0.4588], ["N", 0.8333, 0.5, 0.4588], ["N", 0.0, 0.8333, 0.4588], ["N", 1.0, 0.3333, 0.4588], ["Ga", 0.1667, 0.6667, 0.4184], ["Ga", 0.3333, 1.0, 0.4184], ["Ga", 0.1667, 0.1667, 0.4184], ["Ga", 0.3333, 0.5, 0.4184], ["Ga", 0.5, 0.8333, 0.4184], ["Ga", 0.5, 0.3333, 0.4184], ["Ga", 0.6667, 0.6667, 0.4184], ["Ga", 0.8333, 1.0, 0.4184], ["Ga", 0.6667, 0.1667, 0.4184], ["Ga", 0.8333, 0.5, 0.4184], ["Ga", 0.0, 0.8333, 0.4184], ["Ga", 1.0, 0.3333, 0.4184], ["N", 0.0, 0.5, 0.4052], ["N", 0.1667, 0.8333, 0.4052], ["N", 0.0, 0.0, 0.4052], ["N", 0.1667, 0.3333, 0.4052], ["N", 0.3333, 0.6667, 0.4052], ["N", 0.3333, 0.1667, 0.4052], ["N", 0.5, 0.5, 0.4052], ["N", 0.6667, 0.8333, 0.4052], ["N", 0.5, 0.0, 0.4052], ["N", 0.6667, 0.3333, 0.4052], ["N", 0.8333, 0.6667, 0.4052], ["N", 0.8333, 0.1667, 0.4052], ["Ga", 0.0, 0.5, 0.3648], ["Ga", 0.1667, 0.8333, 0.3648], ["Ga", 0.0, 0.0, 0.3648], ["Ga", 0.1667, 0.3333, 0.3648], ["Ga", 0.3333, 0.6667, 0.3648], ["Ga", 0.3333, 0.1667, 0.3648], ["Ga", 0.5, 0.5, 0.3648], ["Ga", 0.6667, 0.8333, 0.3648], ["Ga", 0.5, 0.0, 0.3648], ["Ga", 0.6667, 0.3333, 0.3648], ["Ga", 0.8333, 0.6667, 0.3648], ["Ga", 0.8333, 0.1667, 0.3648], ["N", 0.1667, 0.6667, 0.3516], ["N", 0.3333, 1.0, 0.3516], ["N", 0.1667, 0.1667, 0.3516], ["N", 0.3333, 0.5, 0.3516], ["N", 0.5, 0.8333, 0.3516], ["N", 0.5, 0.3333, 0.3516], ["N", 0.6667, 0.6667, 0.3516], ["N", 0.8333, 1.0, 0.3516], ["N", 0.6667, 0.1667, 0.3516], ["N", 0.8333, 0.5, 0.3516], ["N", 0.0, 0.8333, 0.3516], ["N", 1.0, 0.3333, 0.3516], ["H", 0.3333, 1.0, 0.3305], ["H", 0.1667, 0.1667, 0.3305], ["H", 0.3333, 0.5, 0.3305], ["H", 0.5, 0.8333, 0.3305], ["H", 0.6667, 0.6667, 0.3305], ["H", 0.6667, 0.1667, 0.3305], ["H", 0.8333, 0.5, 0.3305], ["H", 0.0, 0.8333, 0.3305], ["H", 1.0, 0.3333, 0.3305], ["Ga", 0.0168, 0.5049, 0.0004], ["Ga", 0.1612, 0.8319, 0.0003], ["Ga", 0.9966, 0.9927, 0.0033], ["Ga", 0.1605, 0.323, 0.0006], ["Ga", 0.3208, 0.6527, 0.0007], ["Ga", 0.3397, 0.1749, 0.9991], ["Ga", 0.5024, 0.5085, 0.0014], ["Ga", 0.6508, 0.8129, 0.0019], ["Ga", 0.4996, 0.9969, 0.0013], ["Ga", 0.6687, 0.3317, 0.0004], ["Ga", 0.8367, 0.6672, 0.001], ["Ga", 0.8302, 0.1563, 0.001], ["N", 0.1696, 0.6722, 0.0154], ["N", 0.333, 0.0024, 0.0114], ["N", 0.1686, 0.1643, 0.0136], ["N", 0.3269, 0.4895, 0.0131], ["N", 0.4896, 0.8234, 0.0132], ["N", 0.5068, 0.3413, 0.0135], ["N", 0.6705, 0.6623, 0.0155], ["N", 0.8211, 0.9864, 0.0133], ["N", 0.6683, 0.1647, 0.0137], ["N", 0.8417, 0.4977, 0.0112], ["N", 0.9992, 0.8315, 0.0156], ["N", 0.9964, 0.3269, 0.0129], ["Ga", 0.1672, 0.6678, 0.0547], ["Ga", 0.3326, 0.0002, 0.053], ["Ga", 0.168, 0.1671, 0.0539], ["Ga", 0.3326, 0.4986, 0.054], ["Ga", 0.4985, 0.832, 0.0539], ["Ga", 0.501, 0.3345, 0.0538], ["Ga", 0.6677, 0.6662, 0.0549], ["Ga", 0.8314, 0.9981, 0.054], ["Ga", 0.6672, 0.1668, 0.0539], ["Ga", 0.8347, 0.4999, 0.053], ["Ga", 0.0001, 0.8328, 0.0547], ["Ga", 0.9997, 0.3328, 0.0538], ["N", 0.0, 0.5, 0.0668], ["N", 0.1667, 0.8333, 0.0668], ["N", 0.0, 0.0, 0.0668], ["N", 0.1667, 0.3333, 0.0668], ["N", 0.3333, 0.6667, 0.0668], ["N", 0.3333, 0.1667, 0.0668], ["N", 0.5, 0.5, 0.0668], ["N", 0.6667, 0.8333, 0.0668], ["N", 0.5, 0.0, 0.0668], ["N", 0.6667, 0.3333, 0.0668], ["N", 0.8333, 0.6667, 0.0668], ["N", 0.8333, 0.1667, 0.0668], ["Ga", 0.0, 0.5, 0.1072], ["Ga", 0.1667, 0.8333, 0.1072], ["Ga", 0.0, 0.0, 0.1072], ["Ga", 0.1667, 0.3333, 0.1072], ["Ga", 0.3333, 0.6667, 0.1072], ["Ga", 0.3333, 0.1667, 0.1072], ["Ga", 0.5, 0.5, 0.1072], ["Ga", 0.6667, 0.8333, 0.1072], ["Ga", 0.5, 0.0, 0.1072], ["Ga", 0.6667, 0.3333, 0.1072], ["Ga", 0.8333, 0.6667, 0.1072], ["Ga", 0.8333, 0.1667, 0.1072], ["N", 0.1667, 0.6667, 0.1205], ["N", 0.3333, 1.0, 0.1205], ["N", 0.1667, 0.1667, 0.1205], ["N", 0.3333, 0.5, 0.1205], ["N", 0.5, 0.8333, 0.1205], ["N", 0.5, 0.3333, 0.1205], ["N", 0.6667, 0.6667, 0.1205], ["N", 0.8333, 1.0, 0.1205], ["N", 0.6667, 0.1667, 0.1205], ["N", 0.8333, 0.5, 0.1205], ["N", 0.0, 0.8333, 0.1205], ["N", 1.0, 0.3333, 0.1205], ["Ga", 0.1667, 0.6667, 0.1609], ["Ga", 0.3333, 1.0, 0.1609], ["Ga", 0.1667, 0.1667, 0.1609], ["Ga", 0.3333, 0.5, 0.1609], ["Ga", 0.5, 0.8333, 0.1609], ["Ga", 0.5, 0.3333, 0.1609], ["Ga", 0.6667, 0.6667, 0.1609], ["Ga", 0.8333, 1.0, 0.1609], ["Ga", 0.6667, 0.1667, 0.1609], ["Ga", 0.8333, 0.5, 0.1609], ["Ga", 0.0, 0.8333, 0.1609], ["Ga", 1.0, 0.3333, 0.1609], ["N", 0.0, 0.5, 0.1741], ["N", 0.1667, 0.8333, 0.1741], ["N", 0.0, 0.0, 0.1741], ["N", 0.1667, 0.3333, 0.1741], ["N", 0.3333, 0.6667, 0.1741], ["N", 0.3333, 0.1667, 0.1741], ["N", 0.5, 0.5, 0.1741], ["N", 0.6667, 0.8333, 0.1741], ["N", 0.5, 0.0, 0.1741], ["N", 0.6667, 0.3333, 0.1741], ["N", 0.8333, 0.6667, 0.1741], ["N", 0.8333, 0.1667, 0.1741], ["Ga", 0.0, 0.5, 0.2145], ["Ga", 0.1667, 0.8333, 0.2145], ["Ga", 0.0, 0.0, 0.2145], ["Ga", 0.1667, 0.3333, 0.2145], ["Ga", 0.3333, 0.6667, 0.2145], ["Ga", 0.3333, 0.1667, 0.2145], ["Ga", 0.5, 0.5, 0.2145], ["Ga", 0.6667, 0.8333, 0.2145], ["Ga", 0.5, 0.0, 0.2145], ["Ga", 0.6667, 0.3333, 0.2145], ["Ga", 0.8333, 0.6667, 0.2145], ["Ga", 0.8333, 0.1667, 0.2145], ["N", 0.1667, 0.6667, 0.2277], ["N", 0.3333, 1.0, 0.2277], ["N", 0.1667, 0.1667, 0.2277], ["N", 0.3333, 0.5, 0.2277], ["N", 0.5, 0.8333, 0.2277], ["N", 0.5, 0.3333, 0.2277], ["N", 0.6667, 0.6667, 0.2277], ["N", 0.8333, 1.0, 0.2277], ["N", 0.6667, 0.1667, 0.2277], ["N", 0.8333, 0.5, 0.2277], ["N", 0.0, 0.8333, 0.2277], ["N", 1.0, 0.3333, 0.2277], ["H", 0.3333, 1.0, 0.2488], ["H", 0.1667, 0.1667, 0.2488], ["H", 0.3333, 0.5, 0.2488], ["H", 0.5, 0.8333, 0.2488], ["H", 0.6667, 0.6667, 0.2488], ["H", 0.6667, 0.1667, 0.2488], ["H", 0.8333, 0.5, 0.2488], ["H", 0.0, 0.8333, 0.2488], ["H", 1.0, 0.3333, 0.2488], ["O", 0.9234, 0.6961, 0.8462], ["O", 0.2082, 0.0836, 0.9199], ["O", 0.0281, 0.0811, 0.6714], ["O", 0.3362, 0.9404, 0.9318], ["O", 0.6908, 0.3626, 0.7052], ["O", 0.5341, 0.0717, 0.6794], ["O", 0.124, 0.5512, 0.8386], ["Mg", 0.1394, 0.7431, 0.6921], ["Si", 0.8363, 0.5772, 0.868], ["O", 0.5557, 0.7815, 0.7649], ["Si", 0.9668, 0.7223, 0.9463], ["O", 0.2096, 0.3552, 0.8344], ["Mg", 0.7871, 0.8088, 0.8258], ["O", 0.3591, 0.849, 0.7589], ["O", 0.7705, 0.5428, 0.6618], ["O", 0.7761, 0.0132, 0.6548], ["Mg", 0.3572, 0.2002, 0.7609], ["O", 0.3929, 0.5081, 0.73], ["O", 0.9361, 0.5226, 0.8822], ["Si", 0.5081, 0.8745, 0.7486], ["Si", 0.5738, 0.4956, 0.8502], ["Mg", 0.2777, 0.0212, 0.7997], ["Si", 0.0975, 0.4427, 0.6338], ["Si", 0.8121, 0.0916, 0.7454], ["O", 0.8407, 0.814, 0.6564], ["O", 0.6762, 0.6915, 0.7346], ["O", 0.6994, 0.11, 0.8571], ["Si", 0.129, 0.2479, 0.669], ["O", 0.1114, 0.7263, 0.7332], ["O", 0.8549, 0.5548, 0.7425], ["O", 0.6765, 0.3128, 0.612], ["O", 0.0323, 0.4704, 0.7471], ["O", 0.3015, 0.9256, 0.7106], ["O", 0.16, 0.5902, 0.6493], ["Si", 0.7109, 0.412, 0.7389], ["Si", 0.2031, 0.0037, 0.858], ["Mg", 0.71, 0.1731, 0.9434], ["Si", 0.2642, 0.3451, 0.7248], ["Si", 0.712, 0.7921, 0.7617], ["O", 0.4631, 0.3956, 0.8275], ["O", 0.9878, 0.8328, 0.9222], ["O", 0.4237, 0.7662, 0.938], ["O", 0.7097, 0.2952, 0.7584], ["Mg", 0.7284, 0.1979, 0.6918], ["O", 0.3174, 0.0048, 0.8804], ["Si", 0.4295, 0.9263, 0.6927], ["Si", 0.627, 0.1619, 0.7792], ["O", 0.7953, 0.309, 0.9144], ["Si", 0.9065, 0.9771, 0.6497], ["O", 0.9727, 0.0758, 0.9178], ["O", 0.0678, 0.4396, 0.9199], ["O", 0.4786, 0.457, 0.6173], ["O", 0.6353, 0.041, 0.7565], ["Si", 0.0964, 0.4059, 0.8269], ["Si", 0.0078, 0.5993, 0.7561], ["Mg", 0.5319, 0.1568, 0.6425], ["O", 0.9072, 0.2085, 0.7674], ["O", 0.117, 0.2889, 0.958], ["O", 0.6419, 0.2934, 0.9626], ["O", 0.0603, 0.9673, 0.8756], ["Si", 0.5186, 0.3004, 0.9446], ["O", 0.5501, 0.0029, 0.9654], ["O", 0.5032, 0.4628, 0.882], ["O", 0.3774, 0.7155, 0.6176], ["Si", 0.7933, 0.1275, 0.831], ["O", 0.2193, 0.9829, 0.7603], ["Si", 0.053, 0.3557, 0.7645], ["O", 0.8116, 0.1639, 0.6124], ["O", 0.5891, 0.6782, 0.9183], ["O", 0.7077, 0.1591, 0.8055], ["Si", 0.2772, 0.7453, 0.6367], ["O", 0.5523, 0.0131, 0.6205], ["Si", 0.5509, 0.54, 0.7271], ["O", 0.8524, 0.1449, 0.9617], ["O", 0.157, 0.3155, 0.7496], ["Si", 0.2452, 0.8784, 0.7432], ["Si", 0.8025, 0.3017, 0.6256], ["Si", 0.476, 0.9302, 0.9358], ["O", 0.0445, 0.6629, 0.7857], ["O", 0.3807, 0.2435, 0.9636], ["O", 0.5186, 0.3179, 0.6598], ["O", 0.005, 0.0173, 0.9666], ["O", 0.1051, 0.7796, 0.9654], ["O", 0.8251, 0.1481, 0.7154], ["Si", 0.0491, 0.9848, 0.9084], ["Si", 0.6934, 0.0017, 0.6264], ["O", 0.2721, 0.1999, 0.7966], ["Si", 0.4088, 0.3195, 0.6359], ["O", 0.2673, 0.2885, 0.6509], ["O", 0.5033, 0.8705, 0.7147], ["O", 0.0273, 0.7429, 0.6654], ["O", 0.4708, 0.129, 0.7822], ["Si", 0.6423, 0.4361, 0.6799], ["O", 0.1912, 0.9078, 0.8319], ["O", 0.9429, 0.2739, 0.8338], ["O", 0.6424, 0.6567, 0.8451], ["O", 0.3809, 0.1789, 0.6187], ["O", 0.3283, 0.5029, 0.9364], ["O", 0.8868, 0.6736, 0.6167], ["O", 0.1901, 0.4312, 0.6104], ["O", 0.3239, 0.2423, 0.725], ["O", 0.9407, 0.5705, 0.9357], ["Si", 0.4719, 0.6515, 0.9404], ["O", 0.5723, 0.514, 0.695], ["O", 0.5774, 0.457, 0.9341], ["O", 0.6813, 0.8675, 0.6123], ["O", 0.521, 0.6568, 0.9731], ["O", 0.8134, 0.9494, 0.7494], ["O", 0.8309, 0.6921, 0.9644], ["O", 0.271, 0.1641, 0.8489], ["O", 0.3344, 0.814, 0.6684], ["Mg", 0.0729, 0.6872, 0.8258], ["O", 0.7587, 0.2722, 0.6564], ["Si", 0.3336, 0.0566, 0.9119], ["Si", 0.8865, 0.697, 0.6496], ["Mg", 0.6576, 0.1781, 0.8871], ["Si", 0.9322, 0.4608, 0.9123], ["O", 0.577, 0.4295, 0.7461], ["O", 0.4846, 0.2015, 0.9168], ["Si", 0.2978, 0.2816, 0.8255], ["Si", 0.982, 0.1264, 0.9495], ["O", 0.0388, 0.312, 0.6543], ["O", 0.2188, 0.8299, 0.6195], ["O", 0.9571, 0.4328, 0.617], ["O", 0.5977, 0.028, 0.9152], ["O", 0.7711, 0.6156, 0.8957], ["O", 0.767, 0.7535, 0.7877], ["O", 0.9786, 0.0197, 0.6193], ["O", 0.8113, 0.9956, 0.8246], ["Si", 0.6125, 0.5531, 0.906], ["O", 0.6942, 0.4462, 0.8544], ["Si", 0.1679, 0.4482, 0.9443], ["O", 0.1647, 0.5343, 0.9718], ["O", 0.1126, 0.4232, 0.7934], ["O", 0.1792, 0.3352, 0.697]]}, "structure_after_r2scan": {"lattice_angstrom": [[9.567, 5.524, 0.0], [-9.567, 5.524, 0.0], [0.0, 0.0, 48.436]], "sites_fractional": [["Ga", 0.9965, 0.498, 0.5763], ["Ga", 0.1691, 0.8334, 0.5824], ["Ga", 0.9969, 0.004, 0.5827], ["Ga", 0.1721, 0.3459, 0.5778], ["Ga", 0.3354, 0.6661, 0.5816], ["Ga", 0.3378, 0.1683, 0.5802], ["Ga", 0.5001, 0.4987, 0.5794], ["Ga", 0.6655, 0.8342, 0.5762], ["Ga", 0.5024, 0.998, 0.5804], ["Ga", 0.6644, 0.3333, 0.5748], ["Ga", 0.838, 0.6714, 0.5806], ["Ga", 0.8325, 0.1655, 0.5738], ["N", 0.1658, 0.6656, 0.5673], ["N", 0.336, 0.0005, 0.5677], ["N", 0.169, 0.1719, 0.5688], ["N", 0.3418, 0.5078, 0.5648], ["N", 0.4973, 0.8337, 0.5651], ["N", 0.4984, 0.3334, 0.5647], ["N", 0.6688, 0.6662, 0.5669], ["N", 0.837, 0.0011, 0.5643], ["N", 0.6631, 0.1635, 0.564], ["N", 0.8338, 0.5036, 0.565], ["N", 0.0067, 0.8417, 0.5679], ["N", 0.9992, 0.3332, 0.5642], ["Ga", 0.168, 0.6678, 0.5265], ["Ga", 0.334, 0.9998, 0.5268], ["Ga", 0.1665, 0.1667, 0.527], ["Ga", 0.3355, 0.5025, 0.5254], ["Ga", 0.4988, 0.8335, 0.5256], ["Ga", 0.4986, 0.3334, 0.5251], ["Ga", 0.6669, 0.6657, 0.5262], ["Ga", 0.8347, 0.9995, 0.5248], ["Ga", 0.6646, 0.1649, 0.5245], ["Ga", 0.8338, 0.5016, 0.5251], ["Ga", 0.0018, 0.8353, 0.5271], ["Ga", 0.0006, 0.3337, 0.5244], ["N", 0.0, 0.5, 0.5124], ["N", 0.1667, 0.8333, 0.5124], ["N", 0.0, 0.0, 0.5124], ["N", 0.1667, 0.3333, 0.5124], ["N", 0.3333, 0.6667, 0.5124], ["N", 0.3333, 0.1667, 0.5124], ["N", 0.5, 0.5, 0.5124], ["N", 0.6667, 0.8333, 0.5124], ["N", 0.5, 0.0, 0.5124], ["N", 0.6667, 0.3333, 0.5124], ["N", 0.8333, 0.6667, 0.5124], ["N", 0.8333, 0.1667, 0.5124], ["Ga", 0.0, 0.5, 0.472], ["Ga", 0.1667, 0.8333, 0.472], ["Ga", 0.0, 0.0, 0.472], ["Ga", 0.1667, 0.3333, 0.472], ["Ga", 0.3333, 0.6667, 0.472], ["Ga", 0.3333, 0.1667, 0.472], ["Ga", 0.5, 0.5, 0.472], ["Ga", 0.6667, 0.8333, 0.472], ["Ga", 0.5, 0.0, 0.472], ["Ga", 0.6667, 0.3333, 0.472], ["Ga", 0.8333, 0.6667, 0.472], ["Ga", 0.8333, 0.1667, 0.472], ["N", 0.1667, 0.6667, 0.4588], ["N", 0.3333, 1.0, 0.4588], ["N", 0.1667, 0.1667, 0.4588], ["N", 0.3333, 0.5, 0.4588], ["N", 0.5, 0.8333, 0.4588], ["N", 0.5, 0.3333, 0.4588], ["N", 0.6667, 0.6667, 0.4588], ["N", 0.8333, 1.0, 0.4588], ["N", 0.6667, 0.1667, 0.4588], ["N", 0.8333, 0.5, 0.4588], ["N", 0.0, 0.8333, 0.4588], ["N", 1.0, 0.3333, 0.4588], ["Ga", 0.1667, 0.6667, 0.4184], ["Ga", 0.3333, 1.0, 0.4184], ["Ga", 0.1667, 0.1667, 0.4184], ["Ga", 0.3333, 0.5, 0.4184], ["Ga", 0.5, 0.8333, 0.4184], ["Ga", 0.5, 0.3333, 0.4184], ["Ga", 0.6667, 0.6667, 0.4184], ["Ga", 0.8333, 1.0, 0.4184], ["Ga", 0.6667, 0.1667, 0.4184], ["Ga", 0.8333, 0.5, 0.4184], ["Ga", 0.0, 0.8333, 0.4184], ["Ga", 1.0, 0.3333, 0.4184], ["N", 0.0, 0.5, 0.4052], ["N", 0.1667, 0.8333, 0.4052], ["N", 0.0, 0.0, 0.4052], ["N", 0.1667, 0.3333, 0.4052], ["N", 0.3333, 0.6667, 0.4052], ["N", 0.3333, 0.1667, 0.4052], ["N", 0.5, 0.5, 0.4052], ["N", 0.6667, 0.8333, 0.4052], ["N", 0.5, 0.0, 0.4052], ["N", 0.6667, 0.3333, 0.4052], ["N", 0.8333, 0.6667, 0.4052], ["N", 0.8333, 0.1667, 0.4052], ["Ga", 0.0, 0.5, 0.3648], ["Ga", 0.1667, 0.8333, 0.3648], ["Ga", 0.0, 0.0, 0.3648], ["Ga", 0.1667, 0.3333, 0.3648], ["Ga", 0.3333, 0.6667, 0.3648], ["Ga", 0.3333, 0.1667, 0.3648], ["Ga", 0.5, 0.5, 0.3648], ["Ga", 0.6667, 0.8333, 0.3648], ["Ga", 0.5, 0.0, 0.3648], ["Ga", 0.6667, 0.3333, 0.3648], ["Ga", 0.8333, 0.6667, 0.3648], ["Ga", 0.8333, 0.1667, 0.3648], ["N", 0.1667, 0.6667, 0.3516], ["N", 0.3333, 1.0, 0.3516], ["N", 0.1667, 0.1667, 0.3516], ["N", 0.3333, 0.5, 0.3516], ["N", 0.5, 0.8333, 0.3516], ["N", 0.5, 0.3333, 0.3516], ["N", 0.6667, 0.6667, 0.3516], ["N", 0.8333, 1.0, 0.3516], ["N", 0.6667, 0.1667, 0.3516], ["N", 0.8333, 0.5, 0.3516], ["N", 0.0, 0.8333, 0.3516], ["N", 1.0, 0.3333, 0.3516], ["H", 0.3333, 1.0, 0.3305], ["H", 0.1667, 0.1667, 0.3305], ["H", 0.3333, 0.5, 0.3305], ["H", 0.5, 0.8333, 0.3305], ["H", 0.6667, 0.6667, 0.3305], ["H", 0.6667, 0.1667, 0.3305], ["H", 0.8333, 0.5, 0.3305], ["H", 0.0, 0.8333, 0.3305], ["H", 1.0, 0.3333, 0.3305], ["Ga", 0.0148, 0.5058, 0.0002], ["Ga", 0.1588, 0.833, 0.9998], ["Ga", 0.9949, 0.9942, 0.0029], ["Ga", 0.1593, 0.3248, 1.0], ["Ga", 0.3196, 0.6544, 0.9999], ["Ga", 0.3373, 0.1762, 0.9989], ["Ga", 0.5004, 0.5092, 0.0005], ["Ga", 0.6501, 0.8139, 0.0013], ["Ga", 0.4965, 0.998, 0.0009], ["Ga", 0.6658, 0.3333, 0.0002], ["Ga", 0.8349, 0.6685, 0.0007], ["Ga", 0.8285, 0.1578, 0.001], ["N", 0.1683, 0.6735, 0.0151], ["N", 0.3306, 0.0035, 0.0116], ["N", 0.1667, 0.1659, 0.0135], ["N", 0.3254, 0.4912, 0.0129], ["N", 0.4893, 0.8254, 0.0128], ["N", 0.5047, 0.3426, 0.0136], ["N", 0.6682, 0.6627, 0.0153], ["N", 0.8198, 0.9878, 0.0134], ["N", 0.6661, 0.1656, 0.0134], ["N", 0.8398, 0.4988, 0.0112], ["N", 0.9975, 0.833, 0.0155], ["N", 0.9956, 0.3281, 0.0129], ["Ga", 0.1672, 0.6682, 0.0543], ["Ga", 0.3321, 0.0004, 0.0528], ["Ga", 0.1677, 0.1673, 0.0537], ["Ga", 0.3323, 0.4986, 0.0536], ["Ga", 0.4983, 0.8322, 0.0536], ["Ga", 0.5008, 0.335, 0.0536], ["Ga", 0.6674, 0.6662, 0.0547], ["Ga", 0.8311, 0.998, 0.0538], ["Ga", 0.6669, 0.1669, 0.0536], ["Ga", 0.8345, 0.4999, 0.0528], ["Ga", 0.9999, 0.833, 0.0545], ["Ga", 0.9996, 0.3329, 0.0536], ["N", 0.0, 0.5, 0.0668], ["N", 0.1667, 0.8333, 0.0668], ["N", 0.0, 0.0, 0.0668], ["N", 0.1667, 0.3333, 0.0668], ["N", 0.3333, 0.6667, 0.0668], ["N", 0.3333, 0.1667, 0.0668], ["N", 0.5, 0.5, 0.0668], ["N", 0.6667, 0.8333, 0.0668], ["N", 0.5, 0.0, 0.0668], ["N", 0.6667, 0.3333, 0.0668], ["N", 0.8333, 0.6667, 0.0668], ["N", 0.8333, 0.1667, 0.0668], ["Ga", 0.0, 0.5, 0.1072], ["Ga", 0.1667, 0.8333, 0.1072], ["Ga", 0.0, 0.0, 0.1072], ["Ga", 0.1667, 0.3333, 0.1072], ["Ga", 0.3333, 0.6667, 0.1072], ["Ga", 0.3333, 0.1667, 0.1072], ["Ga", 0.5, 0.5, 0.1072], ["Ga", 0.6667, 0.8333, 0.1072], ["Ga", 0.5, 0.0, 0.1072], ["Ga", 0.6667, 0.3333, 0.1072], ["Ga", 0.8333, 0.6667, 0.1072], ["Ga", 0.8333, 0.1667, 0.1072], ["N", 0.1667, 0.6667, 0.1205], ["N", 0.3333, 1.0, 0.1205], ["N", 0.1667, 0.1667, 0.1205], ["N", 0.3333, 0.5, 0.1205], ["N", 0.5, 0.8333, 0.1205], ["N", 0.5, 0.3333, 0.1205], ["N", 0.6667, 0.6667, 0.1205], ["N", 0.8333, 1.0, 0.1205], ["N", 0.6667, 0.1667, 0.1205], ["N", 0.8333, 0.5, 0.1205], ["N", 0.0, 0.8333, 0.1205], ["N", 1.0, 0.3333, 0.1205], ["Ga", 0.1667, 0.6667, 0.1609], ["Ga", 0.3333, 1.0, 0.1609], ["Ga", 0.1667, 0.1667, 0.1609], ["Ga", 0.3333, 0.5, 0.1609], ["Ga", 0.5, 0.8333, 0.1609], ["Ga", 0.5, 0.3333, 0.1609], ["Ga", 0.6667, 0.6667, 0.1609], ["Ga", 0.8333, 1.0, 0.1609], ["Ga", 0.6667, 0.1667, 0.1609], ["Ga", 0.8333, 0.5, 0.1609], ["Ga", 0.0, 0.8333, 0.1609], ["Ga", 1.0, 0.3333, 0.1609], ["N", 0.0, 0.5, 0.1741], ["N", 0.1667, 0.8333, 0.1741], ["N", 0.0, 0.0, 0.1741], ["N", 0.1667, 0.3333, 0.1741], ["N", 0.3333, 0.6667, 0.1741], ["N", 0.3333, 0.1667, 0.1741], ["N", 0.5, 0.5, 0.1741], ["N", 0.6667, 0.8333, 0.1741], ["N", 0.5, 0.0, 0.1741], ["N", 0.6667, 0.3333, 0.1741], ["N", 0.8333, 0.6667, 0.1741], ["N", 0.8333, 0.1667, 0.1741], ["Ga", 0.0, 0.5, 0.2145], ["Ga", 0.1667, 0.8333, 0.2145], ["Ga", 0.0, 0.0, 0.2145], ["Ga", 0.1667, 0.3333, 0.2145], ["Ga", 0.3333, 0.6667, 0.2145], ["Ga", 0.3333, 0.1667, 0.2145], ["Ga", 0.5, 0.5, 0.2145], ["Ga", 0.6667, 0.8333, 0.2145], ["Ga", 0.5, 0.0, 0.2145], ["Ga", 0.6667, 0.3333, 0.2145], ["Ga", 0.8333, 0.6667, 0.2145], ["Ga", 0.8333, 0.1667, 0.2145], ["N", 0.1667, 0.6667, 0.2277], ["N", 0.3333, 1.0, 0.2277], ["N", 0.1667, 0.1667, 0.2277], ["N", 0.3333, 0.5, 0.2277], ["N", 0.5, 0.8333, 0.2277], ["N", 0.5, 0.3333, 0.2277], ["N", 0.6667, 0.6667, 0.2277], ["N", 0.8333, 1.0, 0.2277], ["N", 0.6667, 0.1667, 0.2277], ["N", 0.8333, 0.5, 0.2277], ["N", 0.0, 0.8333, 0.2277], ["N", 1.0, 0.3333, 0.2277], ["H", 0.3333, 1.0, 0.2488], ["H", 0.1667, 0.1667, 0.2488], ["H", 0.3333, 0.5, 0.2488], ["H", 0.5, 0.8333, 0.2488], ["H", 0.6667, 0.6667, 0.2488], ["H", 0.6667, 0.1667, 0.2488], ["H", 0.8333, 0.5, 0.2488], ["H", 0.0, 0.8333, 0.2488], ["H", 1.0, 0.3333, 0.2488], ["O", 0.9272, 0.7052, 0.8488], ["O", 0.2013, 0.0841, 0.9201], ["O", 0.0222, 0.0944, 0.6716], ["O", 0.3264, 0.9341, 0.9272], ["O", 0.6683, 0.3862, 0.7055], ["O", 0.5177, 0.089, 0.6796], ["O", 0.1084, 0.5639, 0.8357], ["Mg", 0.1266, 0.7477, 0.6918], ["Si", 0.8298, 0.5798, 0.8677], ["O", 0.5304, 0.7987, 0.7651], ["Si", 0.9641, 0.7278, 0.9456], ["O", 0.199, 0.3761, 0.8336], ["Mg", 0.7348, 0.8229, 0.8217], ["O", 0.3342, 0.8674, 0.7582], ["O", 0.7401, 0.5547, 0.6611], ["O", 0.7705, 0.0201, 0.6549], ["Mg", 0.3331, 0.2187, 0.7598], ["O", 0.3635, 0.5256, 0.7302], ["O", 0.9185, 0.5112, 0.8818], ["Si", 0.4844, 0.893, 0.749], ["Si", 0.5649, 0.5072, 0.8493], ["Mg", 0.2468, 0.0345, 0.7974], ["Si", 0.0927, 0.4551, 0.6329], ["Si", 0.7877, 0.1094, 0.7457], ["O", 0.8408, 0.8267, 0.6568], ["O", 0.646, 0.7132, 0.7319], ["O", 0.6965, 0.129, 0.8558], ["Si", 0.1213, 0.2597, 0.6669], ["O", 0.0886, 0.7408, 0.7321], ["O", 0.8299, 0.5788, 0.7435], ["O", 0.6723, 0.3201, 0.6122], ["O", 0.9999, 0.4856, 0.7472], ["O", 0.2806, 0.938, 0.7093], ["O", 0.1584, 0.5991, 0.6493], ["Si", 0.6865, 0.4364, 0.7393], ["Si", 0.1917, 0.0183, 0.8565], ["Mg", 0.698, 0.1717, 0.944], ["Si", 0.24, 0.3635, 0.7227], ["Si", 0.685, 0.8076, 0.7601], ["O", 0.4498, 0.4059, 0.8273], ["O", 0.9789, 0.8369, 0.9219], ["O", 0.4199, 0.769, 0.9397], ["O", 0.6813, 0.3137, 0.7573], ["Mg", 0.7067, 0.2252, 0.6938], ["O", 0.3119, 0.0235, 0.8779], ["Si", 0.4131, 0.9425, 0.6926], ["Si", 0.6004, 0.1821, 0.7785], ["O", 0.7886, 0.3104, 0.9163], ["Si", 0.9028, 0.9883, 0.6498], ["O", 0.966, 0.0805, 0.9177], ["O", 0.0607, 0.4409, 0.9196], ["O", 0.4704, 0.4628, 0.6163], ["O", 0.611, 0.0593, 0.7568], ["Si", 0.0841, 0.4208, 0.824], ["Si", 0.9843, 0.6199, 0.7558], ["Mg", 0.5273, 0.1703, 0.6424], ["O", 0.8802, 0.2264, 0.768], ["O", 0.1101, 0.2913, 0.9579], ["O", 0.6344, 0.2976, 0.9627], ["O", 0.0519, 0.9762, 0.8754], ["Si", 0.5105, 0.303, 0.9444], ["O", 0.5317, 0.0086, 0.9643], ["O", 0.4957, 0.4687, 0.8814], ["O", 0.3739, 0.7321, 0.6174], ["Si", 0.774, 0.1476, 0.8273], ["O", 0.1913, 1.0, 0.7579], ["Si", 0.0271, 0.3707, 0.7629], ["O", 0.8067, 0.1727, 0.6129], ["O", 0.5831, 0.6821, 0.9177], ["O", 0.6817, 0.19, 0.8054], ["Si", 0.2704, 0.756, 0.6368], ["O", 0.5479, 0.0225, 0.6208], ["Si", 0.5215, 0.559, 0.7262], ["O", 0.8442, 0.1456, 0.9618], ["O", 0.1115, 0.3235, 0.743], ["Si", 0.22, 0.8942, 0.7419], ["Si", 0.7984, 0.3106, 0.6264], ["Si", 0.4667, 0.9304, 0.9344], ["O", 0.0316, 0.6902, 0.7846], ["O", 0.3742, 0.2488, 0.9639], ["O", 0.5009, 0.3264, 0.6601], ["O", 0.9981, 0.0204, 0.9665], ["O", 0.1042, 0.7904, 0.9646], ["O", 0.8012, 0.1664, 0.7158], ["Si", 0.042, 0.9893, 0.9081], ["Si", 0.6882, 0.0099, 0.6268], ["O", 0.2507, 0.219, 0.7955], ["Si", 0.3981, 0.325, 0.6347], ["O", 0.2497, 0.2891, 0.6467], ["O", 0.4842, 0.8874, 0.715], ["O", 0.0069, 0.726, 0.6648], ["O", 0.4424, 0.1437, 0.7804], ["Si", 0.6152, 0.4529, 0.6801], ["O", 0.1786, 0.9237, 0.8303], ["O", 0.93, 0.2859, 0.8288], ["O", 0.6294, 0.6686, 0.8449], ["O", 0.3781, 0.1859, 0.6181], ["O", 0.3222, 0.5053, 0.9358], ["O", 0.8721, 0.6778, 0.6166], ["O", 0.1866, 0.4525, 0.6084], ["O", 0.3006, 0.2617, 0.7241], ["O", 0.941, 0.5772, 0.9352], ["Si", 0.4667, 0.6529, 0.9401], ["O", 0.5375, 0.5258, 0.6941], ["O", 0.5667, 0.4586, 0.9337], ["O", 0.6766, 0.8774, 0.612], ["O", 0.518, 0.6553, 0.9726], ["O", 0.7883, 0.9665, 0.749], ["O", 0.8283, 0.6943, 0.9644], ["O", 0.2485, 0.1773, 0.8478], ["O", 0.3241, 0.8276, 0.6682], ["Mg", 0.0644, 0.7044, 0.8246], ["O", 0.7527, 0.2834, 0.6571], ["Si", 0.3262, 0.0598, 0.9101], ["Si", 0.871, 0.7001, 0.6495], ["Mg", 0.6589, 0.1812, 0.8879], ["Si", 0.9241, 0.4618, 0.9123], ["O", 0.5518, 0.4533, 0.7457], ["O", 0.4774, 0.2009, 0.9174], ["Si", 0.2829, 0.2985, 0.8248], ["Si", 0.9748, 0.1289, 0.9494], ["O", 0.028, 0.3167, 0.651], ["O", 0.2057, 0.8345, 0.6194], ["O", 0.9509, 0.4434, 0.6166], ["O", 0.5944, 0.0269, 0.9149], ["O", 0.7634, 0.6136, 0.8961], ["O", 0.7362, 0.7584, 0.7852], ["O", 0.9743, 0.0299, 0.6192], ["O", 0.7725, 0.0095, 0.8173], ["Si", 0.6049, 0.5556, 0.9054], ["O", 0.6867, 0.4605, 0.8523], ["Si", 0.1621, 0.4504, 0.9437], ["O", 0.161, 0.5362, 0.9715], ["O", 0.1093, 0.4368, 0.7903], ["O", 0.1827, 0.3654, 0.692]]}, "definitions": "The barrier for holes is the channel's valence edge less the insulator's, and that for electrons is the insulator's conduction edge less the channel's. By our own rule, the glass's valence edge passes over one filled level for every 20 anions, which in oxides usually puts it 0.2 to 0.7 eV under the highest, and with nitrogen can put it further. Its conduction edge passes over up to as many empty levels that are spread over fewer than ten atoms.", "run_times": ["r²SCAN and HSE06 on the channel's crystal (4 atoms): 11 s on 16 vCPUs (Intel Xeon).", "melt, quench and vibrations of the glass with PET-MAD, 6 runs (112 atoms): 4,597 to 8,632 s each on 4 vCPUs (AMD EPYC).", "r²SCAN relaxation of the glass in the DFT code, 6 runs (112 atoms): 106 to 1,488 s each on 16 vCPUs (AMD EPYC, Intel Xeon).", "levels of the glass in the DFT code, once with HSE06 and twice with dielectric-dependent PBE0, 6 runs (112 atoms): 199 to 477 s each on 16 vCPUs (AMD EPYC, Intel Xeon).", "melt and quench of the insulator on the channel with PET-MAD, 10 runs (303 atoms): 813 to 2,478 s each on 16 vCPUs (AMD EPYC, Intel Xeon).", "r²SCAN relaxation of the stack in the DFT code, 10 runs (393 atoms): 374 to 812 s each on 16 vCPUs (AMD EPYC, Intel Xeon)."]}